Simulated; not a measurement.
{"formula": "Tb3CuSiS7", "space_group": "P6_3", "property": "large polarons", "method": {"name": "r²SCAN, by Fröhlich's model and Feynman's solution of it, from the band masses, the Born charges and the vibrations at Γ", "program": "our DFT code", "known_error": "In our tests on six simple semiconductors and halides, the electrons' coupling lay within 20% of the value that follows from measurements in five (listed by Devreese, arXiv:cond-mat/0004497) and was half of it in CuCl (whose measured phonon we took from memory), and holes, edges of d or f bands and compounds of Pb, Bi or Po weren't tested; none of those tests used our PAW files with 4f in the core."}, "notes": ["With 4f held in the core, the band edges are those of the other electrons, and the real crystal may have a 4f level between them.", "Masses are in electron masses, at the polar phonons' energy from each band edge, and α is the Fröhlich coupling. The model leaves out short-range forces, which can trap a carrier whatever its α.", "Here k is in the reciprocal vectors of the cell that is given.", "The remaining notes are on the crystal's structure and ground state.", "Tb is calculated as trivalent, with its 4f electrons held in the core, so their moment and levels are left out. Its PAW file is pslibrary's, regenerated with an added f projector that was set by agreement with VASP.", "r²SCAN puts Cu's and Ag's filled d levels too high, so such a compound's gap is typically 0.6 to 1.1 eV too narrow, and can close."], "values": {"electron_frohlich_coupling": 1.44, "electron_polaron_binding_meV": 46, "electron_polaron_mass_m_e": 0.94, "hole_frohlich_coupling": 1.92, "hole_polaron_binding_meV": 61, "hole_polaron_mass_m_e": 1.7, "mean_longitudinal_polar_phonon_meV": 31}, "structure": {"cell": {"a": 9.91, "c": 5.696}, "sites": [["Tb", "6c", 0.128, 0.3572, 0], ["Cu", "2a", 0, 0, 0.4608], ["Si", "2b", "1/3", "2/3", 0.589], ["S", "2b", "1/3", "2/3", 0.2205], ["S", "6c", 0.0928, 0.256, 0.4751], ["S", "6c", 0.1076, 0.5842, 0.7367]], "relaxed_in": "r²SCAN", "starting_structure": "a calculated one from the Materials Project"}, "ground_state": {"method": "r²SCAN", "program": "our DFT code", "energy_above_hull_meV_per_atom": 0, "magnetic_order_without_4f_moments": "none"}, "notes_on_the_results": {"notes": ["ε∞ is 6.90 and ε₀ is 15.1, and 1/ε∞ − 1/ε₀, as a mean over directions, is 0.0786. The longitudinal polar modes that screen most lie between 19 and 64 meV. One mean stands for them only roughly.", "Electrons, at K: the conductivity mass is 0.72, and α uses ⟨√m⟩² = 0.73. Summed over the polar modes, α is 1.44, and with a mean phonon of 31 meV the length √(ħ/2mω) is 13.0 Å. The polaron is bound by 45.7 meV, and its mass is 0.94.", "Holes, at a point near k = (0, 0, 0.29): the conductivity mass is 1.1, and α uses ⟨√m⟩² = 1.2. Summed over the polar modes, α is 1.92, and with a mean phonon of 31 meV the length √(ħ/2mω) is 9.9 Å. The polaron is bound by 60.9 meV, and its mass is 1.7. With the band's anisotropy, the coupling is taken to add to the polaron's mass as α = 2.13 would in a round band. By direction and band, the masses run from about 0.83 to 3.2 or more, so one mass stands for them only roughly."]}, "run_times": {"this_property": ["Our DFT code, r²SCAN DFPT Γ-point phonons, permittivity and Born charges with their ground state (24 atoms, 45 k-points, 288-point k-mesh for the field's response in a reduced basis): 22 min on 16 vCPUs (AMD EPYC).", "Our DFT code, r²SCAN single point with band energies, 2 runs (24 atoms, 36 k-points): 32 s (bands at 64 k-points) and 36 s (bands at 71 k-points) on 16 vCPUs (AMD EPYC).", "Our DFT code, r²SCAN single point with band energies, 2 runs (24 atoms, 36 k-points, bands at 1 k-point): 17 to 28 s each on 4 vCPUs (AMD EPYC).", "Together these used 6.1 vCPU-hours."]}}